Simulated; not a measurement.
{"formula": "Al4Sb3As", "space_group": "P-43m", "property": "a dopant's or impurity's charge states, levels and formation energy", "of": {"defect": "N on As's site"}, "series": ["Guests on As's site in Al4Sb3As (P-43m)", "N on As's site in different crystals"], "results": {"r²SCAN+rVV10": {"method": {"name": "r²SCAN+rVV10 supercell at one k-point, searched from several starting structures in PBEsol, corrected for its size, and set against HSE06's band edges, with the energies of the states that are stable or nearly so from a larger supercell of 96 atoms at four k-points", "program": "VASP 6.6.1 for the supercells and the alignment of the band edges, and our DFT code for the host's permittivities, gap in HSE06 and competing phases, with our own scripts for the search, the relaxations and the size correction", "known_error": "As it's run here, against 16 measured levels of s and p elements on a site (12 in Si or Ge), this method was 0.09 eV off on average, or 7% of the gap (34% at worst), where guessing mid-gap is 31% off. That passed our mark. It gave no value for 2 more. The tests of the method as it's run here weren't blind: the calculation, and our rules for which values count, were refined after results on those cases had been seen, though nothing was fitted to them. Formation energies were checked only for 8 interstitial 3d metals in Si, and were 0.43 eV (16%) from measured ones on average, and mostly too low.", "formation_energies": "They are VASP's, all raised by 0.17 eV, which is our DFT code's difference from it on single points at a charge of 0, each with its own elements. That is because VASP's PAW files here are lighter."}, "values": {"host_band_gap_in_HSE06_eV": 1.42, "stable_charges": [0], "transition_levels": [], "formation_energy_with_fermi_level_at_valence_band_top_eV": {"+2": 3.9, "+1": 3.31, "0": 2.91, "-1": 4.4, "-2": 6.24}, "formation_energy_with_fermi_level_in_mid_gap_eV": 2.91, "growth_for_these_energies": {"favours_the_defect": "most", "chemical_potentials_from_elements_at_0_K_eV": {"N": -2.87, "As": -0.74}, "in_equilibrium_with": ["the phases into which the crystal would decompose, in its place", "solid AlAs from the Materials Project", "solid AlN from the Materials Project"]}}, "bader_charges": {"method": "Bader's partition of r²SCAN+rVV10's density in our DFT code, on VASP's structures and spins, in units of e. They are usually much smaller than formal charges.", "by_the_cell's_charge": {"0": {"guest": -2.47, "atom_that_it_replaces": -2.03, "nearest_neighbours": [{"element": "Al", "count": 4, "mean_charge": 1.96, "in_the_perfect_crystal": 1.91}]}}}, "second_code": {"method": "Our DFT code repeated the stable states in r²SCAN+rVV10 as single points on VASP's structures and spins, with its own PAW files and its own energies of the elements. It then searched each for a lower electronic state, with the spin free and the atoms held. The structures, the band edges, any change in a larger supercell and any hydrogen-like estimate are taken from the first calculation, so those aren't checked.", "formation_energy_from_the_elements_in_mid_gap": {"dft_eV": 0.77, "difference_as_percent": 29.0}, "search_by_charge": {"0": "It found no state more than 0.05 eV lower."}}}, "HSE06": {"method": {"name": "HSE06 supercell at one k-point, with the atoms relaxed from where r²SCAN+rVV10 left them after a search in PBEsol, and corrected for its size, with r²SCAN+rVV10's changes of energy in a larger supercell of 96 atoms at four k-points", "program": "Our DFT code, after the semilocal runs in VASP 6.6.1, with our own scripts for the search, the relaxations and the size correction", "known_error": "As it's run here, against 18 measured levels of s and p elements on a site (13 in Si or Ge), this method was 0.08 eV off on average, or 9% of the gap (36% at worst), and mostly too high, where guessing mid-gap is 32% off. That passed our mark. The tests of the method as it's run here weren't blind: the calculation, and our rules for which values count, were refined after results on those cases had been seen, though nothing was fitted to them."}, "values": {"host_band_gap_eV": 1.42, "stable_charges": [0], "transition_levels": []}}, "DD-RSH-CAM": {"method": {"name": "DD-RSH-CAM supercell at one k-point, with the atoms relaxed from where r²SCAN+rVV10 left them after a search in PBEsol, and corrected for its size, with r²SCAN+rVV10's changes of energy in a larger supercell of 96 atoms at four k-points", "program": "Our DFT code, after the semilocal runs in VASP 6.6.1, with our own scripts for the search, the relaxations and the size correction", "known_error": "As it's run here, against 16 measured levels of s and p elements on a site (13 in Si or Ge), this method was 0.10 eV off on average, or 10% of the gap (42% at worst), and mostly too high, where guessing mid-gap is 31% off. That passed our mark. It gave no value for 2 more. The tests of the method as it's run here weren't blind: the calculation, and our rules for which values count, were refined after results on those cases had been seen, though nothing was fitted to them."}, "values": {"host_band_gap_eV": 1.47, "stable_charges": [0], "further_charges_may_be_stable": true, "transition_levels": []}}}, "formation_energy_from_the_elements_in_mid_gap": {"about": "The guest comes from its element at 0 K, and any atom that it replaces returns to its own, so no compound limits their chemical potentials. The Fermi level is in the middle of HSE06's gap, and each method has its own lowest charge there. The elements have r²SCAN's structures and magnetic orders in each method, but for weak moments and moves worth under 0.05 eV, and any change that r²SCAN found in a larger supercell is added in each. Unless it's noted otherwise, the r²SCAN and rev-vdW-DF2 values are VASP's, shifted by our DFT code's difference from it on single points in r²SCAN. The HSE06 value comes from the same code and supercells as its levels, with no dispersion forces. The rev-vdW-DF2 value comes from single points in VASP on r²SCAN's structures and spins, at each charge within 0.5 eV of the lowest in r²SCAN. HSE06's and rev-vdW-DF2's formation energies haven't been checked against measurements.", "r²SCAN+rVV10": {"program": "VASP, shifted towards our DFT code", "charge": 0, "energy_eV": 0.77}, "HSE06": {"program": "our DFT code", "charge": 0, "energy_eV": 1.12, "by_charge_with_fermi_level_at_valence_band_top_eV": {"0": 1.12}}, "rev-vdW-DF2": {"program": "VASP, shifted towards our DFT code", "charge": 0, "energy_eV": 0.33}, "agreement": {"on_the_sign": "they agree", "spread_eV": 0.79, "spread_as_percent_of_the_mean_size": 107}}, "explaining_quantities": {"about": "These are for the first supercell, and the charges that came out stable, except those whose energy is only an estimate. Each functional relaxes from the last one's structure, and stops once it's predicted to gain under 8 meV more (16 in r²SCAN, after its first step), so distances may be a few hundredths of an Å off its own minimum, or still the last one's. One k-point can split bonds that should be equal, by as much as 6% for a soft centre in a narrow gap, and so a splitting of that size doesn't show a real distortion. A guest's move off its site may be false too. Orbitals are Kohn–Sham ones at the supercell's one k-point, which misses the band edges, and count from that functional's own valence-band top with no correction for the cell's charge, so they aren't transition levels. The nearest atoms needn't all be bonded.", "host_band_edges_on_r²SCAN+rVV10's_structure_with_the_mean_potentials_aligned": {"r²SCAN+rVV10": {"valence_band_top_eV": 0.0, "conduction_band_bottom_eV": 1.13}, "HSE06": {"valence_band_top_eV": -0.26, "conduction_band_bottom_eV": 1.17}}, "host_static_permittivity_in_r²SCAN_principal_values": [11.3, 11.3, 11.3], "r²SCAN+rVV10": {"moments_and_shares": "within VASP's atomic spheres", "nearest_atoms_of_the_replaced_atom_Å": {"Al": [2.51, 2.51, 2.51, 2.51]}, "by_charge": {"0": {"no_atom_moved_in_this_functional": true, "nearest_atoms_Å": {"Al": [2.03, 2.03, 2.03, 2.03]}, "guest_off_its_site_Å": 0.01, "largest_move_of_a_host_atom_Å": 0.49, "the_cell's_moment_μB": 0, "highest_filled_orbital": {"eV": -0.34, "percent_on_the_guest": 0}, "lowest_empty_orbital": {"eV": 1.22, "percent_on_the_guest": 12}}}}, "HSE06": {"moments_and_shares": "Hirshfeld's and Voronoi's, in our DFT code", "nearest_atoms_of_the_replaced_atom_Å": {"Al": [2.51, 2.51, 2.51, 2.51]}, "by_charge": {"0": {"nearest_atoms_Å": {"Al": [2.03, 2.03, 2.03, 2.04]}, "guest_off_its_site_Å": 0.01, "largest_move_of_a_host_atom_Å": 0.48, "the_cell's_moment_μB": 0, "highest_filled_orbital": {"eV": -0.38, "percent_on_the_guest": 0}, "lowest_empty_orbital": {"eV": 1.57, "percent_on_the_guest": 7}}}}, "DD-RSH-CAM": {"moments_and_shares": "Hirshfeld's and Voronoi's, in our DFT code", "nearest_atoms_of_the_replaced_atom_Å": {"Al": [2.51, 2.51, 2.51, 2.51]}, "by_charge": {"0": {"nearest_atoms_Å": {"Al": [2.03, 2.03, 2.03, 2.03]}, "guest_off_its_site_Å": 0.01, "largest_move_of_a_host_atom_Å": 0.49, "the_cell's_moment_μB": 0, "highest_filled_orbital": {"eV": -0.37, "percent_on_the_guest": 0}, "lowest_empty_orbital": {"eV": 1.6, "percent_on_the_guest": 6}}, "-1": {"is_settled": false, "no_atom_moved_in_this_functional": true, "nearest_atoms_Å": {"Al": [2.0, 2.0, 2.01, 2.02]}, "guest_off_its_site_Å": 0.01, "largest_move_of_a_host_atom_Å": 0.51, "the_cell's_moment_μB": 1, "moment_on_the_guest_μB": 0.06, "highest_filled_orbital": {"eV": 1.16, "percent_on_the_guest": 7}, "lowest_empty_orbital": {"eV": 1.66, "percent_on_the_guest": 6}}}}}, "structure": {"host": {"relaxed_in": "r²SCAN+rVV10", "relaxed_by": "our DFT code", "cell": {"a": 6.035}, "sites": [["Al", "4e", 0.2401, 0.2401, 0.2401], ["Sb", "3c", 0, 0.5, 0.5], ["As", "1a", 0, 0, 0]], "starting_structure": "an ordered model of a disordered alloy, made by putting other elements into a structure from the Materials Project or the Crystallography Open Database and relaxing it with the learned potential PET-OMat"}, "defect_in_r²SCAN+rVV10": {"supercell_vectors_Å": [[-6.035, -6.035, 6.035], [-6.035, 6.035, 6.035], [-6.035, 0.0, -12.07]], "the_16_nearest_atoms_from_the_guest_by_charge_Å": {"0": [["Al", 1.17, 1.17, 1.16], ["Al", -1.17, 1.16, -1.17], ["Al", -1.18, -1.17, 1.16], ["Al", 1.17, -1.17, -1.18], ["Sb", -0.02, -2.91, 2.9], ["Sb", 0.01, 2.9, 2.9], ["Sb", 2.92, 0.01, 2.9], ["Sb", -0.02, 2.9, -2.92], ["Sb", 2.91, -2.92, -0.03], ["Sb", 0.01, -2.92, -2.92], ["Sb", 2.92, 2.91, 0.0], ["Sb", -2.93, 2.91, -0.02], ["Sb", -2.93, 0.01, -2.92], ["Sb", -2.92, -2.93, 0.01], ["Sb", -2.92, -0.03, 2.94], ["Sb", 2.92, -0.03, -2.96]]}}}, "notes": {"on all the methods": ["Charges from +4 to −2 were calculated, in a supercell of 48 atoms whose images lie 10.5 Å apart. There, at one mean-value k-point, away from Γ, VASP relaxed 36 defect structures with PBEsol, and then, with r²SCAN+rVV10, the best at each charge that the defect held. A relaxation stops, often at its first step in the second functional, once it is predicted to gain under 4 meV more in the first or 8 meV in the second (16 after its first step), and that gain is counted. One that runs out of steps may have up to 50 meV left. The size correction (after Kumagai and Oba) uses a static permittivity of 11.3. Of the structures in PBEsol, 12 began from random distortions, at charges of +1, 0 and −1. Where PBEsol left other forms near the best there, the lowest few were relaxed in r²SCAN+rVV10 too. That stage found no clearly lower state that is counted.", "At a charge of +4 at least one starting structure didn't settle, or moved atoms too far out for this cell, and is left out.", "An electron that might trap itself beside it wasn't sought.", "Only the nearest neighbours are listed, so longer bonds may be left out.", "Every value leaves out spin–orbit coupling, which in r²SCAN+rVV10 narrows the host's gap by 0.18 eV (16%).", "The host was relaxed with its symmetry kept. On a coarser k-mesh that both codes took, VASP's gap with the supercell's PAW files differs from our DFT code's in HSE06 by +0.018 eV (+1.3%), and in DD-RSH-CAM by +0.088 eV (+6.0%). The conduction-band bottom is set by our DFT code's gap, so depths below it from VASP's cells would change by as much against VASP's own.", "DD-RSH-CAM's share of exact exchange comes from the electronic permittivity in r²SCAN, and wasn't made self-consistent. Fitted to the screening in the random-phase approximation on r²SCAN's bands, its inverse range is 1.16 Å⁻¹.", "The search can still miss a lower structure. In 91 settled defects of a random sample, twelve further random starting structures at each charge that they held lowered the least energy at some Fermi level by over 0.1 eV in 11, in r²SCAN's first supercell. The median of those falls was 0.4 eV (17% of the gap), and the largest 1.9 eV. Counting unstable charges too, 27 of 424 states fell by over 0.1 eV. This record's values include no such further random structures.", "To scale any error here, 0.1 eV is 7% of this crystal's gap in HSE06. The tests and other runs of ours that the methods' notes cite mostly used earlier builds of the programs."], "on r²SCAN+rVV10": ["Aligned by the mean electrostatic potential, HSE06's valence-band top lies 0.26 eV below r²SCAN+rVV10's, and its conduction-band bottom 0.04 eV above r²SCAN+rVV10's, whose gap is 1.13 eV with the supercell's settings. Unless it is said below, a deep level stays put while those edges move, so its depth changes by that edge's shift.", "With r²SCAN+rVV10, VASP also relaxed the states that are stable or nearly so in a larger supercell, of 96 atoms whose images lie 14.8 Å apart, and corrected them likewise. That changed their energies by +0.01 eV at 0 and −0.07 eV at −1. In that cell they and the perfect crystal were last relaxed with four k-points in place of one, which by itself changed their energies by up to 0.01 eV, except that a state with a trapped or a widely spread carrier kept one, and takes that change from a state without it. The results include those changes, while the structures are the first cell's. Any other charge takes the change of the nearest one that was repeated. Counting from the valence-band top, the first cell alone gave no level in the gap.", "The defect is neutral at every Fermi level, with no level in the gap. No positive state was found to be stable in the gap (though the crossing (+1/0) lies only 0.41 eV inside the valence band). No negative state was found to be stable in the gap (though the crossing (0/−1) lies only 0.07 eV inside the conduction band).", "At a charge of 0, it has 4 Al at 2.03 Å, where As had 4 Al at 2.51 Å.", "These energies put the crystal 26 meV per atom above its competing phases of other formulas, which is within the functional's error, so it is taken as level with them, which narrows the chemical potentials' range or fixes them.", "With the Fermi level at the valence-band top, the formation energy is 5.69 eV at a charge of +4 and 4.70 eV at +3. By these runs those charges are never stable, and in a larger cell the defect may not keep them.", "N₂ is taken as no richer than at 1000 K and 1 bar, and all else is at 0 K.", "At a charge of +2, +1, −1 and −2, where it isn't stable, the last carriers may be the band's own, which only so small a cell holds near the defect.", "The chemical potentials rest on energies at 0 K in r²SCAN+rVV10, by our DFT code, of the elements, the host and any competing phases, each relaxed within its symmetry and searched for lower magnetic states in small cells. Those phases were picked from lists of known and predicted crystals by earlier calculations and learned potentials' estimates, so one may have been missed. Unmeasured cells that seem to be only the host with a little of the guest weren't counted.", "The formation energy depends only on the difference between the two chemical potentials, and other pairs may give the same."], "on HSE06": ["Our DFT code then relaxed the perfect cell and seven of the defect's structures in HSE06, on the same lattice but without dispersion forces. The perfect cell's atoms moved by up to 0.01 Å, which gained 0.00 eV, and the defect's structures were given the same moves beforehand. The valence-band top and the gap of 1.42 eV are HSE06's by our DFT code for the crystal's own cell, whose atoms were relaxed likewise, but on a k-mesh and with its symmetry kept. That hardly changed the gap.", "At each structure's end our DFT code searched for a lower electronic state, with the net spin free. The atoms were held in that search, so it can miss a state that is lower only once they have moved. For the states that count it found none more than 0.03 eV lower.", "With r²SCAN+rVV10, VASP also relaxed the states that are stable or nearly so in a larger supercell, of 96 atoms whose images lie 14.8 Å apart, and corrected them likewise. That changed their energies by +0.01 eV at 0 and −0.07 eV at −1. In that cell they and the perfect crystal were last relaxed with four k-points in place of one, which by itself changed their energies by up to 0.01 eV, except that a state with a trapped or a widely spread carrier kept one, and takes that change from a state without it. HSE06 wasn't run in that cell, and its energies at those charges are given the same changes. Any other charge takes the change of the nearest one that was repeated.", "The defect is neutral at every Fermi level, with no level found in the gap. No positive state was found to be stable in the gap (though the crossing (+1/0) lies only 0.35 eV inside the valence band). No negative state was found to be stable in the gap (though the crossing (0/−1) lies only 0.02 eV inside the conduction band).", "Counting from the valence-band top, the study from r²SCAN+rVV10's energies, in the same gap, has no level in the gap.", "At a charge of 0, it has 4 Al at 2.03 Å, where As had 4 Al at 2.52 Å.", "In HSE06 some of the charge is in a band at a charge of +4, so that state is left out.", "The defect's own relaxation in HSE06 gained 0.01 eV at +3, 0.00 eV at +2, 0.00 eV at +1, 0.00 eV at 0, 0.01 eV at −1 and 0.00 eV at −2."], "on DD-RSH-CAM": ["Our DFT code then relaxed the perfect cell and seven of the defect's structures in DD-RSH-CAM, on the same lattice but without dispersion forces. The perfect cell's atoms moved by up to 0.01 Å, which gained 0.00 eV, and the defect's structures were given the same moves beforehand. The valence-band top and the gap of 1.47 eV are DD-RSH-CAM's by our DFT code for the crystal's own cell, whose atoms were relaxed likewise, but on a k-mesh and with its symmetry kept. That hardly changed the gap. DD-RSH-CAM's share of exact exchange falls from 100% at short range to 10% at long range, which is the inverse of the crystal's electronic permittivity, and is half way between at 0.4 Å.", "A carrier is widely spread in the hybrid. Such an electron's level is less sure. The levels beside a charge of −1 aren't settled.", "A charge of −1 isn't counted, since its last carriers are probably the band's own, which only so small a cell holds near the defect.", "At each structure's end our DFT code searched for a lower electronic state, with the net spin free. The atoms were held in that search, so it can miss a state that is lower only once they have moved. For the states that count it found none more than 0.03 eV lower.", "With r²SCAN+rVV10, VASP also relaxed the states that are stable or nearly so in a larger supercell, of 96 atoms whose images lie 14.8 Å apart, and corrected them likewise. That changed their energies by +0.01 eV at 0 and −0.07 eV at −1. In that cell they and the perfect crystal were last relaxed with four k-points in place of one, which by itself changed their energies by up to 0.01 eV, except that a state with a trapped or a widely spread carrier kept one, and takes that change from a state without it. DD-RSH-CAM wasn't run in that cell, and its energies at those charges are given the same changes. Any other charge takes the change of the nearest one that was repeated.", "As the Fermi level rises through the gap, the defect's charge seems to go from 0 to −1. (0/−1) isn't settled, and came out 1.39 eV above the valence-band top and 0.08 eV below the conduction-band bottom. No positive state was found to be stable in the gap (though the crossing (+1/0) lies only 0.26 eV inside the valence band).", "Counting from the valence-band top, the study from r²SCAN+rVV10's energies, in HSE06's gap of 1.4 eV, has no level in the gap.", "At a charge of 0, it has 4 Al at 2.03 Å, where As had 4 Al at 2.51 Å. At a charge of −1, with one unpaired electron and 34% of the atoms' spin on four Al and one N, it has 4 Al at 2.01 Å, where As had 4 Al at 2.51 Å.", "In DD-RSH-CAM some of the charge is in a band at a charge of +4, so that state is left out.", "The defect's own relaxation in DD-RSH-CAM gained 0.01 eV at +3, 0.01 eV at +2, 0.01 eV at +1, 0.01 eV at 0, 0.00 eV at −1 and 0.01 eV at −2. At a charge of −1 a carrier has a wide orbital, which in so small a cell gains up to 0.17 eV too much by exchange with itself, so it may be bound that much less."]}, "run_times": ["HSE06 single point, with a search for lower states, in our DFT code (48 atoms): 285 s on 8 vCPUs (AMD EPYC).", "HSE06 relaxation, with a search for lower states, in our DFT code, 8 runs (48 atoms): 258 to 1,845 s each on 8 vCPUs (AMD EPYC, Intel Xeon).", "HSE06 band edges of the host in our DFT code, 2 runs (8 atoms): 9 s each on 16 vCPUs (AMD EPYC).", "HSE06 relaxation of the host's own cell in our DFT code (8 atoms): 12 s on 8 vCPUs (Intel Xeon).", "DD-RSH-CAM single point, with a search for lower states, in our DFT code (48 atoms): 646 s on 8 vCPUs (Intel Xeon).", "DD-RSH-CAM relaxation, with a search for lower states, in our DFT code, 8 runs (48 atoms): 289 to 2,962 s each on 8 vCPUs (AMD EPYC, Intel Xeon).", "DD-RSH-CAM band edges of the host in our DFT code, 2 runs (8 atoms): 29 s each on 16 vCPUs (Intel Xeon).", "DD-RSH-CAM relaxation of the host's own cell in our DFT code (8 atoms): 22 s on 8 vCPUs (Intel Xeon).", "HSE06 single point of a reference in our DFT code, 2 runs (2 atoms): 8 to 65 s each on 8 vCPUs (AMD EPYC).", "r²SCAN+rVV10 single point, with a search for lower states, in our DFT code, 2 runs (48 atoms): 77 to 115 s each on 8 vCPUs (Intel Xeon).", "r²SCAN+rVV10 single point of a reference in our DFT code, 2 runs (2 atoms): 3 to 17 s each on 8 vCPUs (AMD EPYC, Intel Xeon)."]}